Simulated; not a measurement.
{"film": "amorphous In–Zn oxide (In:Zn = 1:3)", "defect": "an oxygen vacancy", "method": "Plane-wave PAW DFT in VASP 6.6.1, with the potentials In_d, Ga_d_GW, Zn, O and H, at 450 eV, in a periodic amorphous cell of about 72 metal atoms, made self-consistent at the one k-point (¼, ¼, ¼). Each run begins with a rough one in PBEsol, which in a charged cell gives a BRMIX warning, as it starts from neutral atoms. Every run is a single point at a structure that r²SCAN relaxed in our DFT code, in a cell that a learned potential had quenched. A defect's structure is a minimum from a search about one site. It needn't be the lowest there, nor its charge the stable one. The cell has one defect for about 100 O, and a uniform background cancels any charge. Its O are matched to the perfect film's by the least movement, which also names any vacant site, and a distance from the defect is from the nearest of that site and its H. r²SCAN and LAK are meta-GGAs, and HSE06 is a screened hybrid. A quadrupole coupling, as NMR sees it, is C_Q = eQV_zz/h, where V_zz is the largest principal value in size of the electric field gradient at the nucleus, with the atoms at rest and no spin. η is that tensor's asymmetry, from 0 to 1, and near 1 the sign of C_Q means little. Q is 2.85783 for ²H, −25.58 for ¹⁷O, 772 for ¹¹⁵In, 107 for ⁷¹Ga and 122 for ⁶⁷Zn, in mb (Pyykkö, Mol. Phys. 116, 1328, 2018), the last good to 8%. The cores are frozen, so their polarisation is left out. The atoms described are any H, any hydroxyl's O, the nearest metal to any H on metal and, where electrons are trapped, the nearby metal or pair of metals whose spheres gain most s electrons in r²SCAN. Beside an H, those must also match the metals that hold the electrons in our DFT code. If that leaves no O or no metal, the most changed one is added, which is that within 4 Å whose 1s level the defect moves most, up or down. In, Ga and Zn count as bonded to O within 2.65, 2.35 and 2.5 Å, and to H within 2.45, 2.2 and 2.25, and H to O within 1.3.", "film's_making": "The film is modelled by 7 cubic, periodic and stoichiometric cells of 153 atoms, with no surface and no hydrogen of their own. A learned potential cooled each from a melt, at 30 K/ps from 1,900 to 700 K, at no pressure. Most compositions were cooled more slowly, but those like this one then tend to crystallise. 3 more of this film's cells were dropped for beginning to crystallise. r²SCAN relaxed the cells to zero pressure, though a cube keeps a shear stress of about 1 GPa, and aged them: it put a vacancy (neutral, and +2) or a proton at each O, or a hydride beside each metal atom, relaxed, undid that and relaxed again, and kept any form that was over 0.04 eV lower with no O–O or metal–metal bond. A wider search can still find lower ones. A sputtered or ALD film isn't made so, and its structure may differ.", "known_errors": "Against PySCF's r²SCAN with all electrons in 11 small molecules, the gradients at In, Ga and Zn were on average 10 to 12% too small with the usual potentials, and 2 to 4% with semicore ones, which free the next s and p shells. With either they were about 4% too small at O, and 3% too large at H. In four cells of amorphous InGaZnO₄, semicore potentials raised In's by 10%, Ga's by 9% and Zn's by 4%. No value here is corrected for that. In five defects' cells with the usual potentials, a cutoff of 600 eV or four k-points moved an element's in r²SCAN by under 1% on average. No larger cell was tried, and no second code has repeated a film.", "lab_check": "Against seven measured couplings of Zn, Ga and O in crystalline oxides and hydroxides, r²SCAN's median miss was 20%, which misses our bar of 15%, LAK's 20% and HSE06's 18%. r²SCAN's were 20 to 26% too small at three Ga, 43% at the one Zn, and up to 17% too large at three O. With semicore potentials, which we tried afterwards, its median miss was 18%. We found none at In or H, or in a film.", "series": "Quadrupole couplings: oxygen vacancies in amorphous In–Zn oxide (In:Zn = 1:3)", "cell": {"name": "cell 7, site 131", "atoms_with_no_defect": "In18 Zn54 O81", "side_Å": 12.42, "film's_density_g/cm³": 6.03}, "charge": "+2", "metals_about_the_vacant_site_in_the_perfect_film": "InZn2", "atoms_within_4_Å_of_the_defect_or_described_below,_by_their_numbers_in_this_cell,_xyz_in_Å": "the vacant site: 0.00 0.00 0.00; O 120: -1.62 -0.64 0.07; Zn 39: -1.36 0.70 1.56; O 89: 1.85 0.87 0.78; In 10: 1.69 -1.20 0.74; Zn 57: 0.69 2.10 -0.13; Zn 71: -0.90 -2.12 -0.98; Zn 32: -0.32 0.53 -2.76; O 129: 1.02 1.75 -2.00; O 110: -0.95 2.66 0.81; O 149: 0.74 -2.85 -0.15; O 144: 0.10 -1.42 -2.60; O 147: 0.01 1.02 3.01; O 79: 2.83 -0.95 -1.33; O 130: 0.97 -1.95 2.57; In 6: -3.32 0.43 -0.81; O 116: -2.17 1.04 -2.51; Zn 65: -2.48 -2.00 1.44; Zn 70: 1.67 -2.44 -1.92; O 106: -1.93 -0.85 2.88; Zn 30: 1.84 1.60 2.69; Zn 36: 2.66 0.66 -2.45; Zn 41: -0.11 -0.82 3.73", "nuclei": [{"nucleus": "¹⁷O of atom 120", "is": "the most changed O within 4 Å", "neighbours_(and_how_many_O_each_metal_has)": "Zn at 1.95 Å (4 O), Zn at 2.03 Å (5 O), Zn at 2.11 Å (4 O), In at 2.19 Å (5 O)", "from_the_defect_Å": 1.75, "in_the_perfect_film": "Zn at 1.89 Å (4 O), Zn at 1.95 Å (4 O), In at 2.09 Å (5 O), Zn at 2.10 Å (5 O)", "moved_from_there_Å": 1.07, "in_the_perfect_film_in_r²SCAN": {"C_Q_MHz": -3.84, "η": 0.43}, "C_Q_MHz": {"r²SCAN": 2.87, "LAK": 2.75, "HSE06": 2.95}, "η": {"r²SCAN": 0.97, "LAK": 0.96, "HSE06": 0.95}}, {"nucleus": "⁶⁷Zn of atom 57", "is": "the most changed metal within 4 Å", "neighbours": "O at 1.92, 1.93, 1.98 and 2.08 Å; nearest metal In at 2.90 Å", "from_the_defect_Å": 2.21, "in_the_perfect_film": "O at 1.96, 2.03, 2.03, 2.09 and 2.13 Å; nearest metal Zn at 2.74 Å", "moved_from_there_Å": 0.28, "in_the_perfect_film_in_r²SCAN": {"C_Q_MHz": 10.3, "η": 0.9}, "C_Q_MHz": {"r²SCAN": 24.7, "LAK": 25.2, "HSE06": 25.2}, "η": {"r²SCAN": 0.34, "LAK": 0.34, "HSE06": 0.36}}], "other_atoms_within_4_Å": {"columns": "the atom (and its neighbours), its distance from the defect in Å, C_Q in MHz in the perfect film in r²SCAN, the same here in r²SCAN, LAK and HSE06, and η here in r²SCAN", "rows": ["Zn 39 (5 O, was 4 O) 2.19 20.4 27.7 28.5 28.1 0.37", "O 89 (In2Zn2) 2.19 -3.52 2.18 2.12 2.31 0.70", "In 10 (5 O) 2.20 279 -220 -217 -234 0.42", "Zn 71 (4 O) 2.50 -22.9 17.2 17.5 17.5 0.39", "Zn 32 (4 O) 2.83 14.6 14.5 14.9 14.7 0.48", "O 129 (InZn3) 2.85 -2.20 -1.85 -1.74 -2.00 0.79", "O 110 (InZn3) 2.94 3.52 -3.07 -2.96 -3.20 0.77", "O 149 (InZn3, was Zn4) 2.95 -1.91 1.69 1.59 1.83 0.71", "O 144 (Zn5) 2.97 1.57 -1.82 -1.76 -1.84 0.26", "O 147 (Zn4) 3.18 -2.09 -1.52 -1.48 -1.59 0.52", "O 79 (In2Zn3, was InZn3) 3.27 -2.61 -2.16 -2.08 -2.20 0.90", "O 130 (InZn3) 3.37 -1.60 -1.69 -1.60 -1.81 0.88", "In 6 (5 O) 3.45 351 285 281 300 0.66", "O 116 (In2Zn2) 3.48 1.57 1.71 1.62 1.84 0.81", "Zn 65 (4 O) 3.50 17.7 21.2 21.7 21.5 0.45", "Zn 70 (4 O) 3.53 -14.9 -16.4 -16.8 -17.2 0.69", "O 106 (Zn4) 3.57 1.66 2.36 2.22 2.42 0.36", "Zn 30 (4 O) 3.63 -15.5 16.0 16.3 -16.5 0.99", "Zn 36 (4 O) 3.68 21.5 19.9 20.4 20.2 0.77", "Zn 41 (4 O) 3.82 16.7 15.2 15.7 15.7 0.81"]}, "run_times": ["r²SCAN ground state, with core levels and field gradients, in VASP, 2 runs (152 to 153 atoms): 355 to 366 s each on 16 vCPUs (Intel Xeon).", "LAK ground state, with core levels and field gradients, in VASP (152 atoms): 576 s on 16 vCPUs (Intel Xeon).", "HSE06 ground state, with core levels and field gradients, in VASP (152 atoms): 2,645 s on 16 vCPUs (Intel Xeon)."]}